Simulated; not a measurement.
{"formula": "La3InN", "space_group": "Pm-3m", "property": "vacancy", "of": {"defect": "La vacancy", "charge": 0}, "method": {"name": "r²SCAN+rVV10 supercell, relaxed in a fixed cell", "program": "dft", "known_error": "In 25 pure metals the vacancy's energy was 0.3 eV from the measured one on average and up to 1.1 eV off; no alloy or metallic compound was checked, and of magnetic compounds only two oxides, whose O vacancies were 0.3 and 0.9 eV too high."}, "notes": ["It is in a supercell of 50 atoms that repeats every 11.4 Å.", "Its cell was run without spin, so no moment was looked for.", "In the compound the chemical potential of La is at most its element's, and wherever it is lower, the vacancy costs less by as much."], "values": {"formation_energy_with_its_atom_put_in_its_element_eV": 2.16, "the_same_with_no_atom_moved_eV": 3.33, "element_as": "double hcp La (space group P6_3/mmc)", "change_of_net_moment_muB": null}, "structure": {"cell": {"a": 5.118}, "sites": [["La", "3c", 0, 0.5, 0.5], ["In", "1a", 0, 0, 0], ["N", "1b", 0.5, 0.5, 0.5]], "relaxed_in": "r²SCAN+rVV10", "starting_structure": "a measured one from the Crystallography Open Database"}, "ground_state": {"method": "r²SCAN+rVV10", "program": "dft", "energy_above_hull_meV_per_atom": 0, "magnetic_order": "none"}, "notes_on_the_results": {"notes": ["Relaxing moves the nearest atoms: 2 N by 0.19 Å outwards.", "A learned potential (PET-OMat) gave DFT its first guess, and found no other low minimum by pushing the atoms around this vacancy."]}, "run_times": {"this_property": ["The learned potential PET-OMat, relaxations of a supercell with a vacancy (49 atoms, 1 defect position): 21 s on 16 vCPUs (Intel Xeon).", "r²SCAN+rVV10 relaxation in a fixed cell, 2 runs (18 k-points): 53 s (49 atoms, 4 steps) and 64 s (50 atoms, 5 steps) on 16 vCPUs (AMD EPYC).", "r²SCAN+rVV10 single point, 3 runs: from 23 s (5 atoms, 1,200 k-points) to 4.2 min (49 atoms, 120 k-points) on 16 vCPUs, summing to 5.1 min.", "r²SCAN+rVV10 single point (5 atoms, 180 k-points): 17 s on 4 vCPUs (AMD EPYC).", "Together these used 2.0 vCPU-hours.", "Its runs, timed or not, include those on the perfect crystal, but not any shared ones behind its element's energy."]}}